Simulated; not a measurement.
{"formula": "ZnAlON", "space_group": "Pmc2_1", "property": "point defect", "of": {"defect": "S on N's site"}, "method": {"name": "HSE06 supercell at one k-point, with the atoms held where r²SCAN left them after a search in PBEsol, and corrected for its size", "program": "VASP 6.6.1, with our DFT code for the band gap and the permittivities, and pydefect 0.10.1 for the correction"}, "notes": ["Charges from +1 to −1 were calculated, in a supercell of 64 atoms whose images lie 9.8 Å apart. There, at one mean-value k-point, away from Γ, VASP relaxed eleven defect structures with PBEsol, and then, with r²SCAN, the best at each charge that the defect held. A relaxation stops, often at its first step in the second functional, once it is predicted to gain under 4 meV more in the first or 8 meV in the second, and that gain is counted. One that runs out of steps may have up to 50 meV left. The size correction (after Kumagai and Oba) uses a static permittivity of 8.4 to 10.0 by axis.", "Only the nearest neighbours are listed, so longer bonds may be left out.", "The remaining notes are on the crystal's structure and ground state.", "The gap of an oxide of Zn, Cd, In or tetravalent Sn in r²SCAN is often half the real one."], "caution": "Some of these results are doubtful; see the notes after them.", "structure": {"cell": {"a": 3.146, "b": 5.514, "c": 5.084}, "sites": [["Zn", "2a", 0, 0.1504, 0], ["Al", "2b", 0.5, 0.3352, 0.4872], ["O", "2b", 0.5, 0.3609, 0.8456], ["N", "2a", 0, 0.1899, 0.3849]], "relaxed_in": "r²SCAN", "starting_structure": "a calculated one from the Open Quantum Materials Database"}, "values": {"host_band_gap_eV": 3.44, "stable_charges": [1, 0], "transition_levels": [{"charges": "+1/0", "above_valence_band_eV": 3.4, "below_conduction_band_eV": 0.05, "kind": "shallow donor"}]}, "ground_state": {"method": "r²SCAN", "program": "our DFT code", "energy_above_hull_meV_per_atom": 0, "magnetic_order": "none"}, "notes_on_the_results": {"notes": ["VASP then ran HSE06 on two of the defect's structures and on the perfect cell, with the atoms held. Those are the states that were stable in r²SCAN or might become so, and the hybrid hasn't tested any other charge. The valence-band top is the perfect cell's highest level, moved by r²SCAN's step from its k-point to the true top, and the gap of 3.4 eV is HSE06's by our DFT code.", "As the Fermi level rises through the gap, the defect's charge goes from +1 to 0. (+1/0) is shallow: no deeper state of its electron was found, and a hydrogen-like model with a calculated band mass of 0.28 free-electron masses binds it by roughly 0.047 eV. No negative state was found to be stable in the gap.", "Counting from the valence-band top, the study from r²SCAN's energies, in the same gap, has (+1/0) shallow, about 0.047 eV from the conduction-band bottom by a hydrogen-like model.", "At a charge of +1, it has 2 Al at 2.21 Å and 2 Zn at 2.25 to 2.28 Å, where N had 2 Al at 1.84 Å and 2 Zn at 1.97 Å.", "In HSE06 some of the charge is in a band at a charge of 0, so that state is left out.", "At a charge of −1 the extra electrons spread widely from each of the search's usual starting structures that settled in PBEsol, whose conduction band lies too low. So four distorted starting structures were relaxed again at a k-point where that band lies 0.81 eV higher. The lowest structure that kept those electrons localised was relaxed in r²SCAN at the usual k-point, and kept them there too.", "These further numbers aren't settled. A state at a charge of 0 isn't counted, since some of the charge is in a band. If it is counted, then by HSE06's own states, at +1 and 0, (+1/0) lies 0.60 eV inside the conduction band. The energy of so spread an electron depends on the cell. At its one k-point, the perfect crystal's lowest empty level lies 1.00 eV above the conduction-band bottom, and the electron gains up to 0.19 eV by exchange with itself.", "A shallow level's depth isn't the hybrid's own, since the model takes its mass and permittivity from the study in r²SCAN. HSE06 often makes so wide a gap too narrow, by a few tenths of an eV or, in the widest, by over 2 eV, so levels may lie further from one edge or both than is given, and one just inside the true gap may be missed."], "on_the_method": {"known_error": "Twenty donors' levels were 0.13 eV from measured ones on average, but the eight deeper than 0.1 eV were 0.3 off and the worst 1.2."}}, "run_times": {"this_property": ["Our DFT code, r²SCAN single point (8 atoms, 108 k-points): 6 s on 4 vCPUs (AMD EPYC).", "Our DFT code, HSE06 single point with band energies (8 atoms, 108 k-points, bands at 4 k-points): 34 s on 16 vCPUs (AMD EPYC).", "Our DFT code, r²SCAN single point with band energies (8 atoms, 250 k-points, bands at 4 k-points): 9 s on 4 vCPUs (AMD EPYC).", "Our DFT code, r²SCAN DFPT Γ-point phonons, permittivity and Born charges with their ground state (8 atoms, 168 k-points, further k-points of its own for the field's response): 18 s on 16 vCPUs (AMD EPYC).", "pydefect, finite-size charge corrections, 12 runs: 2 to 3 s each on 4 vCPUs (AMD EPYC), summing to 32 s.", "Its runs, timed or not, include those on the perfect crystal, and the semilocal search for the defect's structures."]}}